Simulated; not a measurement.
{"formula": "LiCoPaO4", "space_group": "Imma", "property": "magnetic ground state among collinear orders", "method": {"name": "r²SCAN+U (U = 2.3 eV on Co)", "program": "dft", "known_error": "On oxides and halides with a U in our tests, it told rightly whether a magnet has a net moment or is an antiferromagnet in 158 of 184, missed measured ordered moments by 0.3 μB on average, and gave an order to 10 of 11 that really have none."}, "notes": ["The moments are spins alone, and a site's is that within a sphere whose radius is about 0.4 of its atom's shortest bond.", "A label such as O2 counts that element's sites, in the structure's order.", "The values with spin–orbit coupling rest on a further run, with no atom moved and the spins started along c. All the others leave it out.", "Few compounds of Pa have been made, so a missing competing phase is likelier than usual.", "In our tests on oxides, the gap in r²SCAN with a U missed measured ones by 0.5 eV on average, and was about as often too wide as too narrow.", "With spin–orbit coupling a gap in r²SCAN+U is usually too narrow, so it needn't be nearer the real one than the gap without."], "caution": "Some of these results are doubtful; see the notes after them.", "values": {"magnetic_order": "antiferromagnetic", "kind_of_order_is_decided_in_this_method": true, "net_moment_μB_per_formula_unit": 0.0, "site_moments_μB": {"Co": [2.6, -2.6], "O2": [0.04, -0.04]}, "with_spin_orbit": {"sizes_of_spin_moments_μB": {"Co": 2.6}}, "without_it_on_the_same_k_points": {"sizes_of_spin_moments_μB": {"Co": 2.6}}, "list_of_orders": [{"order": "the ground state's order (spins opposed in all of the Co–Co pairs at 3.01 Å, none at 5.55 Å and none at 7.12 Å)", "energy_meV_per_magnetic_atom": -2.9}, {"order": "spins opposed in half of the Co–Co pairs at 3.01 Å, half at 5.55 Å and none at 7.12 Å", "energy_meV_per_magnetic_atom": -2.6}, {"order": "spins opposed in half of the Co–Co pairs at 3.01 Å, half at 5.55 Å and all at 7.12 Å", "energy_meV_per_magnetic_atom": -2.6}, {"order": "spins opposed in all of the Co–Co pairs at 3.01 Å, half at 5.55 Å and all at 7.12 Å", "energy_meV_per_magnetic_atom": -2.1}, {"order": "parallel spins", "energy_meV_per_magnetic_atom": 0}]}, "structure": {"cell": {"a": 6.016, "b": 7.115, "c": 8.508}, "sites": [["Li", "4e", 0, 0.25, 0.6228], ["Co", "4c", 0.25, 0.25, 0.25], ["Pa", "4a", 0, 0, 0], ["O", "8h", 0, 0.0398, 0.2445], ["O", "8i", 0.2246, 0.25, 0.9945]], "relaxed_in": "r²SCAN+U (U = 2.3 eV on Co)", "starting_structure": "a calculated one from the Alexandria database"}, "ground_state": {"method": "r²SCAN+U", "program": "dft", "energy_above_hull_meV_per_atom": 115}, "notes_on_the_results": {"notes": ["By their coarse meshes of k-points, the list's energies can be several meV off.", "Spins are opposed in all of the Co–Co pairs at 3.01 Å. The spins form alternating (100) layers, 3.0 Å apart.", "This is the lowest state found from nine collinear starts. The list's distances and energies, per Co, are from rougher runs with fewer k-points, on the structure relaxed from parallel spins. With the full k-points, and relaxed only where that promised a gain, this state lies 2.8 meV per Co below parallel spins. Relaxing this order promised next to no gain, so its structure is the one to which the parallel start relaxed. The list leaves out further states, from −1.8 up.", "The electrons with a U may settle in several states, and this is the lowest that a search found in this cell."]}}